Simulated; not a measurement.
{"formula": "AgV2F11", "space_group": "I4/mcm", "property": "orbital make-up of the electronic states", "method": {"name": "r²SCAN, with Löwdin's projections of the states", "program": "our DFT code", "known_error": "In our tests on 61 crystals, our DFT code and VASP agreed within 0.05 eV on a centre and 1 point on a share nine times in ten, but another choice of orbitals often changes a share by 10 to 60% of itself, and typically moves a centre by 0.1 eV, or by 0.3 for an early metal's d and 0.7 for a metal's p."}, "notes": ["Our DFT code projects the states on free atoms' orbitals, made orthogonal by Löwdin's method, and our own script averages over energy, so counts and shares are approximate.", "A shell's centre is the mean energy of the middle 80% of its filled states, over all its element's atoms, and its marks are the means around their 10% and 90% points. Its count includes its share of the bonds, so a formally empty shell has one too.", "What a shell has below the lowest energy that is counted, as in the 2s bands of N, O and F, is left out, so its count can be short.", "Energies are from the valence-band top, and states are counted down to −12 eV. A shell may have gaps between its marks, so its centre is a mean and needn't be a level. Weight in a distant band can pull a mark far out, and the centre too.", "The shares of the highest filled and the lowest empty state are means over any states that are degenerate with them. Those within 0.3 eV can differ, since a flatter band nearby can outweigh that state.", "The rest of the states lies in shells that aren't named, such as most elements' outer s, or in no orbital, as between the atoms. Most metals' empty p shells aren't projected on, so their neighbours' counts and shares take in part of that weight.", "The remaining notes are on the crystal's structure and ground state.", "r²SCAN puts Cu's and Ag's filled d levels too high, so such a compound's gap is typically 1 to 2 eV too narrow, and can close."], "structure": {"cell": {"a": 8.797, "c": 10.154}, "sites": [["Ag", "4a", 0, 0, 0.25], ["V", "8h", 0.1587, 0.6587, 0], ["F", "4d", 0, 0.5, 0], ["F", "8h", 0.295, 0.795, 0], ["F", "32m", 0.0521, 0.2464, 0.3767]], "relaxed_in": "r²SCAN", "starting_structure": "a calculated one from the Alexandria database"}, "values": {"filled_shells": {"Ag 4d": {"electrons_per_atom": 9.9, "centre_eV": -0.25, "lower_mark_eV": -1.3, "upper_mark_eV": -0.1}, "V 3d": {"electrons_per_atom": 2.6, "centre_eV": -5.21, "lower_mark_eV": -6.1, "upper_mark_eV": -3.8}, "F 2p": {"electrons_per_atom": 5.4, "centre_eV": -3.59, "lower_mark_eV": -5.5, "upper_mark_eV": -2.2}}, "shares_within_0.3_eV_of_the_valence_band_top_percent": {"Ag 4d": 90, "F 2p": 8, "V 3d": 2, "the rest": 1}, "shares_within_0.3_eV_of_the_conduction_band_bottom_percent": {"V 3d": 72, "F 2p": 25, "Ag 4d": 1, "the rest": 3}, "shares_of_the_highest_filled_state_percent": {"Ag 4d": 88, "F 2p": 10, "V 3d": 1, "the rest": 1}, "shares_of_the_lowest_empty_state_percent": {"V 3d": 72, "F 2p": 23, "the rest": 4}}, "ground_state": {"method": "r²SCAN", "program": "our DFT code", "energy_above_hull_meV_per_atom": 28, "magnetic_order": "none"}, "notes_on_the_results": {"notes": ["The remaining notes are on the crystal's structure and ground state.", "The crystal's relaxation began in space group Ibam with 28 atoms in the primitive cell, and ended within 0.03 Å of the higher symmetry of space group I4/mcm."]}, "run_times": {"this_property": ["Our DFT code, r²SCAN single point with density of states (28 atoms, 4×4×4 k-mesh, 9×9×9 k-mesh for the density of states): 48 s on 16 vCPUs (AMD EPYC)."]}}